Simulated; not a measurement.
{"formula": "EuAg2SiS4", "space_group": "I222", "property": "band gap", "method": {"name": "HSE06, without phonons or spin–orbit coupling", "program": "our DFT code", "known_error": "In our tests on three rock-salt chalcogenides of divalent europium, HSE06's gap was 1 to 1.5 eV narrower than the measured one, and we have no test on its other compounds."}, "notes": ["The least direct gap is taken within one spin.", "With divalent europium this gap depends on the code: VASP's is usually about 0.3 eV narrower than our DFT code's.", "HSE06 with spin–orbit coupling isn't set up here for magnets.", "Coordinates of k are in the reciprocal axes of the conventional cell.", "The remaining notes are on the crystal's structure and ground state.", "r²SCAN can make the volume of a compound of divalent Eu 5% too small.", "r²SCAN puts europium's filled 4f states too high, so the real gap may be much wider than r²SCAN's.", "r²SCAN can choose the wrong magnetic order, or give one to a crystal that really has none."], "caution": "The crystal's structure or ground state is in some doubt; see the notes after the results.", "values": {"band_gap_eV": 1.59, "gap_type": "indirect", "valence_top_at": "zone-boundary point k = (0, 0, 1)", "conduction_bottom_at": "Γ", "least_direct_gap_eV": 1.88, "least_direct_gap_at": "zone-boundary point k = (0, 0, 1)", "band_gap_with_spin_orbit_eV": null}, "structure": {"cell": {"a": 6.78, "b": 6.811, "c": 7.491}, "sites": [["Ag", "4i", 0, 0, 0.2958], ["Eu", "2b", 0.5, 0, 0], ["Si", "2d", 0, 0.5, 0], ["S", "8k", 0.1823, 0.3159, 0.1604]], "relaxed_in": "r²SCAN", "starting_structure": "a calculated one from the Open Quantum Materials Database"}, "ground_state": {"method": "r²SCAN", "program": "our DFT code", "energy_above_hull_meV_per_atom": 0, "band_gap_eV": 0.69, "magnetic_order": "ferromagnetic", "kind_of_order_is_decided_in_this_method": false}, "notes_on_the_results": {"notes": ["Both edges belong to the majority spin.", "The remaining notes are on the crystal's structure and ground state.", "The magnetic order is undecided, since the lowest states are too close to rank with confidence."]}, "run_times": {"this_property": ["Our DFT code, HSE06 single point with band energies (8 atoms, 45 k-points, bands at 8 k-points, spin-polarised): 52 s on 16 vCPUs (Intel Xeon)."]}}